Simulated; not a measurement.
{"formula": "AuCr3O8", "space_group": "C2/m", "property": "lattice thermal conductivity", "of": {"temperature_K": 300}, "method": {"name": "the phonons' Boltzmann equation by relaxation times, with three-phonon and isotope scattering but none by spins, and wave-like tunnelling between branches, on forces from r²SCAN+U", "program": "The DFT code and phono3py 4.13, with our own scripts for the force constants", "known_error": "In our tests near 300 K, some in PBEsol, crystals that were too anharmonic for this method or had imaginary modes came out at 0.3 to 4 times the measured value."}, "notes": ["The crystal is taken as perfectly ordered, and any mixing of its elements on one kind of site, as in a solid solution, would usually lower the conductivity, and greatly if their masses differ widely.", "An element's sites are numbered in the order in which the structure lists them.", "Wavevectors q are in the reciprocal axes of the conventional cell.", "The values leave out spin–orbit coupling.", "The remaining notes are on the crystal's structure and ground state.", "In our tests on oxides, the gap in r²SCAN with a U missed measured ones by 0.5 eV on average, and was about as often too wide as too narrow.", "With spin–orbit coupling a gap in r²SCAN+U is usually too narrow, so it needn't be nearer the real one than the gap without.", "r²SCAN+U can choose the wrong magnetic order, or give one to a crystal that really has none."], "caution": "Some of these results are doubtful; see the notes after them.", "values": {"conductivity_W_per_m_K": null}, "structure": {"cell": {"a": 8.612, "b": 5.435, "c": 7.961, "beta": 99.88}, "sites": [["Au", "2a", 0, 0, 0], ["Cr", "2c", 0, 0, 0.5], ["Cr", "4i", 0.3262, 0, 0.3013], ["O", "4i", 0.2108, 0, 0.4432], ["O", "4i", 0.2243, 0, 0.1069], ["O", "8j", 0.0609, 0.2509, 0.6744]], "relaxed_in": "r²SCAN+U (U = 1 eV on Cr)", "starting_structure": "a calculated one from the Materials Project"}, "ground_state": {"method": "r²SCAN+U", "program": "dft", "energy_above_hull_meV_per_atom": 60, "magnetic_order": "antiferromagnetic"}, "notes_on_the_results": {"notes": ["The conductivity isn't settled, since the fitted force constants give imaginary phonons, among them one of 12i cm⁻¹ at the zone-boundary point q = (1, 0, 0) (in the Brillouin zone of C2/m), with 93% of its kinetic energy on O (73% on O3 and 15% on O2), so the crystal may be unstable at 0 K in this method, though the error from the fit or the k-points can be as large in a soft mode.", "With the imaginary modes simply left out, phono3py gives 1.8 W/(m K) at 300 K, as a mean over directions, with principal values from 0.77 to 2.4. That is by relaxation times and tunnelling, and without four-phonon scattering. It may be far off, and counts as no value. In our test in DFT, five real crystals with modes of up to 110i cm⁻¹ came out at 0.3 to 1.9 times their measured conductivities.", "The forces are those of the antiferromagnetic state that was calculated, at 0 K. Its spins then have less symmetry than the crystal, so the fit averages the force constants over their domains, and misses the harmonic forces by 0.4%. Heat that the spins carry is left out, and so is their scattering of phonons. That scattering would lower the lattice's part, above all where the spins are disordered. In our test at 300 K, MnF₂, MnO and MnTe, and NiO and Fe₂O₃ with a U, came out at 0.7 to 1.4 times their measured conductivities, but Cr₂O₃ at 3.4 times.", "In its harmonic spectrum, by frozen waves, a mode at Γ or on the zone's boundary is too soft, beside the calculation's noise, to be sure of its frequency or that it's real."]}, "run_times": {"this_property": ["Drawing of randomly displaced supercells: 2 s on 4 vCPUs (AMD EPYC).", "r²SCAN+U single point, 62 runs (spin-polarised): from 24 s (96 atoms, 4 k-points) to 2.4 min (72 atoms, 18 k-points) on 16 vCPUs, summing to 51 min.", "PBEsol+U single point, 2 runs (24 atoms, spin-polarised): 8 s (30 k-points) and 21 s (112 k-points) on 16 vCPUs.", "PBEsol+U relaxation (24 atoms, 30 k-points, spin-polarised, 10 steps): 30 s on 16 vCPUs (Intel Xeon).", "PBEsol+U single point with band energies, 3 runs (24 atoms, 112 k-points, spin-polarised): from 14 s (bands at 15 k-points) to 33 s (bands at 113 k-points) on 16 vCPUs (AMD EPYC), summing to 68 s.", "PBEsol+U DFPT permittivity and Born charges with their ground state (24 atoms, 72 k-points, further k-points of its own for the field's response, spin-polarised): 98 s on 16 vCPUs (AMD EPYC).", "phono3py, harmonic phonons, after a fit of force constants to given forces (12 atoms, 630 q-points): 85 s on 16 vCPUs (AMD EPYC).", "phono3py, phonon Boltzmann transport by relaxation times with three-phonon scattering, after a fit of force constants to given forces (12 atoms, 630 q-points): 3.6 min on 16 vCPUs (Intel Xeon).", "Together these used 16 vCPU-hours."]}}